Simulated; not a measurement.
{"formula": "YRuO3", "space_group": "Pnma", "property": "altermagnetism and spin splitting", "method": {"name": "r²SCAN", "program": "dft", "known_error": "Its classing of a given order agreed with a second analysis for all 137 antiferromagnets in our tests, and r²SCAN overstated the largest splitting by 40% in the one metal that we set against photoemission (Yang et al., arXiv:2405.12575)."}, "notes": ["In the calculated order, spins are opposed in all of the Ru–Ru pairs at 3.75 Å and in none at 3.92 Å. The real crystal's pattern can be another.", "A mean splitting is over a k-mesh with points where symmetry allows no splitting, which in our tests made it typically 5% too low, and can hide most of a small one.", "The search can miss an order that alternates from cell to cell, which would be no altermagnet. In our tests on 166 altermagnets that such a search had put below all other sorts of order, a missed one cut that lead by over 25% in a quarter of them, and lay below the altermagnet in two.", "The remaining notes are on the crystal's structure and ground state.", "r²SCAN can choose the wrong magnetic order, or give one to a crystal that really has none."], "caution": "The crystal's structure or ground state is in some doubt; see the notes after the results.", "structure": {"cell": {"a": 5.897, "b": 7.504, "c": 5.168}, "sites": [["Y", "4c", 0.0809, 0.25, 0.4678], ["Ru", "4a", 0, 0, 0], ["O", "4c", 0.4403, 0.25, 0.6303], ["O", "8d", 0.1877, 0.5583, 0.6774]], "relaxed_in": "r²SCAN", "starting_structure": "a calculated one from the Materials Cloud three-dimensional crystals database, as copied in the data set Massive Atomic Diversity"}, "values": {"is_altermagnet": true, "largest_spin_moment_within_a_sphere_μB": 0.58, "wave_type": "d", "mean_splitting_in_the_top_1_eV_of_filled_states_eV": 0.016, "mean_splitting_in_the_bottom_1_eV_of_empty_states_eV": 0.006, "largest_splitting_in_those_filled_states_eV": 0.119, "is_clearly_below_other_sorts_of_order": true, "best_other_order_less_best_altermagnet_meV_per_magnetic_atom": 3.1}, "measured": ["Measured: ordered moment 0.33 μB (for Ru, 1.7 K, neutron powder diffraction)."], "ground_state": {"method": "r²SCAN", "program": "dft", "energy_above_hull_meV_per_atom": 76, "magnetic_order": "antiferromagnetic"}, "notes_on_the_results": {"notes": ["It is an altermagnet, of d-wave type. No translation or inversion takes one spin's atoms to the other's, but a twofold screw rotation does. So the two spins' bands are split, with a sign that changes across two surfaces through Γ. Of the orders that were searched, the best that isn't an altermagnet lies 3.1 meV per Ru higher.", "The splittings leave out spin–orbit coupling, and are between each band and the same band of the other spin at its k-point. The largest splitting found in the top 1 eV of the filled states is 0.12 eV, between −0.78 and −0.66 eV from the valence top, at a point near k = (0.21, 0.3, 0.5). Bands are paired in order of energy, which understates a splitting where they cross. Here k is in the reciprocal axes of the conventional cell.", "The remaining notes are on the crystal's structure and ground state.", "Without a U, the gap in r²SCAN of a compound with moments on an open d shell can be several times too narrow.", "The ground state leaves out spin–orbit coupling, which is strong on Ru, and can change or remove the moments, and with them the order and any gap."]}}